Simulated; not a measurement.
{"material": "amorphous Si₇₀Sr₂₄Al₆ oxynitride with 68% N", "nominal_atomic_percent": {"Al": 2.62, "N": 38.32, "O": 18.03, "Si": 30.55, "Sr": 10.48}, "how_its_cells_were_made": "The learned potential PET-MAD-S 1.6 cooled 6 melts of about 101 atoms (starting temperature 3800 to 4000 K) at 83 to 89 K/ps, with its pressure corrected to DFT's, to 45% of their starting temperature, and then to 300 K in a few ps. VASP, in r²SCAN+rVV10 without spin, then relaxed each glass's atoms and volume at 0 K. Springs kept the hot anions from pairing. So fast a quench leaves more disorder than a real glass has, and the composition may really crystallise or unmix.", "cell": "Number 4 of 6. One cell's values scatter about the glass's.", "atoms_in_the_cell": {"Al": 2, "N": 38, "O": 18, "Si": 31, "Sr": 10}, "structure": {"method": "A learned potential's quench, last relaxed in r²SCAN+rVV10 by our DFT code.", "cubic_cell_side_angstrom": 11.099, "positions_angstrom": {"Al": [[7.54, 1.05, 10.27], [8.11, 2.74, 4.14]], "N": [[8.24, 0.37, 6.97], [5.42, 4.04, 0.43], [6.61, 3.56, 4.79], [3.14, 8.08, 6.77], [10.77, 10.36, 8.22], [3.11, 2.95, 7.83], [6.81, 6.98, 7.62], [1.92, 7.1, 4.44], [1.23, 1.08, 6.98], [5.17, 10.21, 2.31], [7.73, 4.07, 7.28], [9.36, 7.88, 0.93], [4.14, 7.49, 2.17], [2.61, 5.23, 6.28], [8.02, 5.29, 0.68], [4.5, 5.72, 4.28], [6.54, 5.61, 2.88], [5.74, 1.82, 6.71], [7.99, 0.88, 4.08], [2.9, 7.57, 10.72], [10.37, 5.91, 10.29], [10.33, 10.98, 5.41], [9.18, 0.54, 9.67], [1.08, 1.53, 9.73], [9.45, 6.21, 3.13], [0.84, 7.03, 1.41], [1.19, 6.64, 8.46], [10.6, 4.56, 7.43], [5.32, 4.52, 7.15], [3.61, 5.9, 8.6], [1.11, 9.48, 5.61], [9.67, 7.14, 7.84], [0.26, 4.25, 1.47], [3.57, 0.57, 8.16], [6.31, 0.53, 9.0], [4.27, 10.75, 10.76], [10.28, 8.79, 3.39], [9.41, 2.62, 5.6]], "O": [[2.05, 4.47, 3.66], [7.88, 7.32, 10.01], [6.91, 0.22, 0.62], [5.84, 10.23, 6.64], [1.04, 2.12, 2.8], [4.8, 3.34, 3.03], [6.71, 4.99, 9.54], [3.55, 9.35, 4.3], [3.47, 1.71, 5.38], [7.78, 2.74, 10.74], [2.87, 3.33, 1.34], [4.68, 1.52, 1.4], [8.12, 9.27, 8.31], [0.1, 10.67, 0.01], [6.24, 8.11, 3.77], [8.47, 3.66, 2.72], [2.5, 9.28, 1.85], [1.81, 5.12, 10.63]], "Si": [[2.01, 1.61, 8.35], [9.31, 3.71, 6.89], [4.49, 3.15, 1.44], [8.19, 7.6, 8.42], [10.31, 7.44, 2.27], [8.21, 5.29, 2.43], [8.92, 6.58, 11.06], [2.48, 7.7, 1.27], [0.46, 10.77, 6.71], [5.37, 6.85, 3.28], [6.36, 3.39, 6.43], [9.05, 10.64, 8.27], [2.8, 5.68, 4.59], [3.66, 4.52, 7.52], [5.62, 4.5, 3.81], [6.64, 5.32, 7.94], [8.96, 0.9, 5.48], [10.93, 0.38, 9.72], [6.55, 0.43, 7.29], [4.68, 0.41, 9.38], [2.39, 6.31, 9.72], [3.96, 9.15, 2.72], [10.67, 5.93, 8.5], [0.5, 5.52, 0.44], [6.98, 4.14, 10.93], [2.52, 6.64, 7.31], [10.97, 9.73, 4.51], [2.5, 8.47, 5.26], [5.29, 0.05, 0.95], [1.54, 3.59, 2.31], [3.99, 1.73, 6.89]], "Sr": [[1.2, 2.74, 5.31], [10.73, 6.47, 5.3], [9.89, 2.43, 1.14], [7.36, 8.68, 5.71], [2.1, 0.62, 0.91], [7.86, 9.65, 2.25], [0.14, 8.5, 10.17], [5.31, 0.98, 4.09], [5.29, 6.5, 0.0], [4.81, 8.68, 8.26]]}}, "density": {"method": "The volume that VASP's r²SCAN+rVV10 gave after the learned potential's quench.", "known_error": "It was 4% from the measured density (root mean square) in 45 oxide glasses and dense films.", "g_per_cm3": 3.18}, "thermal_conductivity": {"method": "Calculated by the harmonic theory of Allen and Feldman, in r²SCAN+rVV10 without spin, by our plane-wave PAW DFT code. That relaxed the cell's atoms again at its volume, to 0.003 eV/Å, and found its force constants by perturbation theory, at 500 eV and Γ. They were interpolated to 4×4×4 wavevectors, with the long-ranged forces of the Born charges. A mode's diffusivity sums its couplings to the others by the heat flux, and we gave that sum's delta function a Gaussian's standard deviation of 1.5 meV, which is four spacings of the lower half of the modes. The modes have Bose–Einstein statistics, and the structure is frozen at every temperature. Anharmonicity, the long free paths of sound waves, any electrons' heat and a film's interfaces are left out.", "known_error": "It usually reads low, and it failed its check on films. For about 55 bulk oxide glasses at room temperature, it gave a median 0.8 of the measured value, and 0.65 to 1.1 for eight in ten. About a quarter of those were measured as diffusivities, which we multiplied by our own heat capacities. For 19 oxide and nitride films the median was 0.8 too, but that range was 0.5 to 1.6, and it predicted the changes between one laboratory's films no better than assuming none. In–Zn and In–Ga–Zn oxides read 0.45 to 0.75, and no oxide of Hf or Zr could be checked. Other temperatures are nearly unchecked, and the cold values can be much lower still, as Si₃N₄'s was at 100 K.", "at_300_k_w_per_m_k": 0.835, "along_x_y_and_z_at_300_k_w_per_m_k": [0.835, 0.808, 0.861], "by_temperature_w_per_m_k": {"100 K": 0.368, "150 K": 0.543, "200 K": 0.672, "250 K": 0.765, "300 K": 0.835, "400 K": 0.928, "500 K": 0.985, "600 K": 1.02}}, "dielectric_response": {"method": "Perturbation theory in r²SCAN+rVV10 by our DFT code, on a shifted 2×2×2 mesh, with the ions' part from the harmonic modes at Γ. One soft mode can dominate that part in a cell.", "known_error": "These weren't themselves checked against measurements. In 356 oxide cells both constants were a median 2% above those of a method in VASP, whose static constant erred by about 25% against measured oxides. That one was 1.6 to 1.8 times too high for five of nine films with much La or Zr, and only 0.4 to 0.6 of the four highest measured constants, those of Nb₂O₅, SrTa₂O₆, LaLuO₃ and a bismuth borate.", "electronic_dielectric_constant": 3.44, "static_dielectric_constant": 9.11, "mean_born_charges_e": {"Al": 2.6, "N": -2.3, "O": -1.98, "Si": 3.0, "Sr": 2.48}}, "run_times": ["r²SCAN+rVV10 relaxation, perturbation theory with a field and Allen–Feldman sums in our DFT code (99 atoms): 439 s on 16 vCPUs (AMD EPYC)."]}